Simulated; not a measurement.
{"formula": "TlCdVBr6", "space_group": "C2", "property": "Bader charges", "method": {"name": "r²SCAN+U+rVV10 (U = 1 eV on V), with Bader's analysis of the density", "program": "our DFT code", "known_error": "In our tests on over 100 crystals, our DFT code's and VASP's mean charges of an element differed by 0.01 e in the median, and by about 0.3 e at most, in perchlorates, where our DFT code's match a calculation with all the electrons."}, "notes": ["A Bader charge is not an oxidation state: in a salt it's usually smaller, and in an alloy it also counts how the atoms share the space.", "Our own script averages the atoms' charges, and gives any maximum of the density on a bond between two like atoms of a non-metal or metalloid to those atoms.", "The values leave out spin–orbit coupling.", "The remaining notes are on the crystal's structure and ground state.", "In our tests on five chlorides and bromides, the gap in r²SCAN with a U was up to 1.5 eV too narrow.", "r²SCAN+U+rVV10 can choose the wrong magnetic order, or give one to a crystal that really has none.", "With a U, an order of the d orbitals can distort a crystal far more than it really does."], "caution": "The crystal's structure or ground state is in some doubt; see the notes after the results.", "values": {"mean_charges_e": {"Tl": 0.73, "Cd": 1.09, "V": 1.64, "Br": -0.58}, "mean_basin_volumes_Å3": {"Tl": 32.4, "Cd": 17.0, "V": 10.4, "Br": 37.0}}, "structure": {"cell": {"a": 6.933, "b": 11.998, "c": 6.909, "beta": 90.75}, "sites": [["Tl", "2a", 0, 0, 0], ["Cd", "2b", 0, 0.3322, 0.5], ["V", "2b", 0, 0.6676, 0.5], ["Br", "4c", 0.1212, 0.5101, 0.7225], ["Br", "4c", 0.1705, 0.806, 0.7207], ["Br", "4c", 0.2021, 0.179, 0.718]], "relaxed_in": "r²SCAN+U+rVV10 (U = 1 eV on V)", "starting_structure": "a calculated one from the Alexandria database"}, "ground_state": {"method": "r²SCAN+U+rVV10", "program": "our DFT code", "energy_above_hull_meV_per_atom": 50, "magnetic_order": "antiferromagnetic"}, "notes_on_the_results": {"notes": ["The remaining notes are on the crystal's structure and ground state.", "The crystal's relaxation began in space group P312 with 9 atoms in the primitive cell, and didn't keep that symmetry."]}, "run_times": {"this_property": ["Our DFT code, r²SCAN+U+rVV10 single point with Bader charges (18 atoms, 80 k-points, spin-polarised): 1.8 min on 16 vCPUs (Intel Xeon)."]}}